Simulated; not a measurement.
{"fragment": "CH3OH", "formula": "CH4O", "covered_by": "O*, 9 in the cell, or 8.0 a nm²", "face": "Mo(110)", "about": "Part of a network of reactions for the thermal atomic layer deposition of Mo on itself. The slab was cut from the crystal at rev-vdW-DF2's lattice (a = 3.149 Å), and is 6.7 Å thick, with its lowest 50% of atoms held. In rev-vdW-DF2's tests of this slab with Cl, CO and an adatom, a finer k-mesh than the energies' moved an energy of adsorption by up to 0.03 eV (1.5%), a wider cell (where the site was the same) by 0.02 eV (0.8%), and more held layers by 0.02 eV (0.9%), where the percentages are of those energies' mean size. ", "method": "Plane-wave PAW DFT in our DFT code. rev-vdW-DF2 made the structures and vibrations, from starts that learned potentials proposed, and r²SCAN+rVV10, optB88-vdW and RPBE are single points on those structures. optB88-vdW is close kin to rev-vdW-DF2, so their agreement shows little. RPBE has no dispersion, so it binds large fragments too weakly, to the slab and to each other. A star marks what is adsorbed. Energies are electronic, with no zero-point energy unless they say so. PET-MAD ran with D3 dispersion. The slab is Mo64, with its lowest 32 atoms held, in a cell of 1.12 nm² by 25 Å, with a dipole correction. Its k-mesh is 2×2 shifted for structures and 3×3 for energies, which are extrapolated from a Gaussian smearing of 0.2 eV. Each energy had a search for lower electronic states. rev-vdW-DF2's also tested for a magnet, and the other methods have spin only where it found one. In a bond or a structure the slab's atoms are marked (s) and the layer's (l), and z is from the slab's highest atom under the layer alone. Atoms count as bonded within 1.22 times the sum of their covalent radii plus 0.1 Å, and hollows of different stacking aren't told apart. Wavenumbers are with the slab held still, so by the reduced mass the stretch of a bond to one of its atoms is too low, by up to about half where that atom is much the lighter. The layer is held still too, so the stretch of a heavy atom's bond to one of its light atoms can be several times too low. The layer's copies are spectators, and whatever the equation names is added to them. Every structure has that same count, which stay whole on the slab but are arranged anew, and its energy is taken against the layer alone, as its own search arranged it, which needn't be the lowest way. What is added can squeeze the spectators into the rest of a small cell, which can cost more than on a wide face at this coverage. Only a metal atom that is added, bare or in a complex, may bond to spectators, and not if one of its ligands is their like. Any other bond to one counts as another species, and so as another step. Whether such a layer would form, or last at a process's temperature, isn't tested here.", "the_layer_alone_in_rev-vdW-DF2": {"copies_by_their_bonds": {"O to 3 Mo": 9}}, "known_errors": ["Against 9 binding energies of H, O and small molecules on Ru, Rh and Ir, derived from measurements, the mean absolute error was 0.33 eV (29% of the mean size) in rev-vdW-DF2, 0.49 (43%) in r²SCAN+rVV10, 0.33 (29%) in optB88-vdW and 0.29 (25%) in RPBE. In rev-vdW-DF2, all of them were too strong. RPBE's error is mostly that of NH₃ and two alkanes, which it binds too weakly or not at all. In rev-vdW-DF2, 7 differences between them of over 0.2 eV (0.61 on average) were 25% off, and 100% had the right sign. So rev-vdW-DF2 missed our pass mark (0.2 eV and 25%, with differences under 50% off and 85% right in sign). Trends between faces are barely tested. No measured case had a halogen, a precursor or a large ligand, or was on Mo or a compound.", "That check is of clean faces. Among spectators only two values were checked, water's binding among O on Ru and CO's barrier to burning among O on Rh (with 0.44 of a layer, against the measured 0.5), and the mean absolute error was 0.18 eV (20% of the mean size) in rev-vdW-DF2, 0.33 (37%) in r²SCAN+rVV10, 0.18 (21%) in optB88-vdW and 0.27 (30%) in RPBE. These are too few for a pass.", "A lower arrangement may exist. A fragment that is no step's reactant has seldom had such a start.", "Of 161 random states and tops on covered faces, a search twice as long from another seed found one lower by over 0.1 eV for 29 (18%), by 1.12 eV at most, and only a higher one for 25. It found one for 1 of the 2 that had none.", "In 14 random cases with no spin in the narrower cells, VASP's r²SCAN+rVV10 gave the saddles' heights over their two ends within 0.008 eV of this program's on average (1.0% of their mean size), and 0.04 eV at worst."], "search": "The learned potential PET-MAD relaxed 72 starts, and then 32 changes to the lowest. Another learned potential relaxed the lowest again. DFT relaxed 5 of the proposed structures.", "reaction": "CH3OH(g) → CH3OH*", "its_energy_eV": {"covered": {"rev-vdW-DF2": -0.91, "r²SCAN+rVV10": -1.06, "optB88-vdW": -0.98, "RPBE": -0.2, "range": "0.86 eV, 109% of their mean size (0.15 eV without RPBE)", "signs": "agree"}, "clean": {"rev-vdW-DF2": -0.84, "r²SCAN+rVV10": -0.96, "optB88-vdW": -0.87, "RPBE": -0.27}}, "rise_from_the_clean_face_eV": {"rev-vdW-DF2": -0.07, "r²SCAN+rVV10": -0.09, "optB88-vdW": -0.11, "RPBE": 0.07, "range": "0.18 eV, of values near zero (0.04 eV without RPBE)", "signs": "differ, but only by RPBE's"}, "in_rev-vdW-DF2": {"bonded": "O to 1 Mo", "bonded_on_the_clean_face": "O to 1 Mo", "bonds_to_the_slab_Å": {"O5–Mo(s)": [2.24]}, "own_bonds_Å": {"C1–H2": 1.1, "C1–H3": 1.1, "C1–H4": 1.1, "C1–O5": 1.45, "O5–H6": 0.98}, "bader_charge_e": 0.08, "bader_charges_e": {"C1": 0.44, "H2": 0.05, "H3": 0.04, "H4": 0.04, "O5": -1.09, "H6": 0.6}, "work_function_eV": {"the_layer_alone": 5.43, "with_it": 4.57}, "wavenumbers_cm-1": "57 100 139 162 219 287 579 982 1054 1135 1271 1419 1440 1445 2940 3023 3039 3497", "to_the_nearest_spectators_Å": ["H6–O(l) 1.97", "H4–O(l) 2.86", "H2–O(l) 2.91"], "structure_Å": "C1 0.00 0.00 3.09; H2 1.07 -0.22 2.98; H3 -0.32 -0.14 4.13; H4 -0.21 1.03 2.78; O5 -0.79 -0.86 2.24; H6 -0.80 -1.79 2.55; Mo(s) -0.81 -1.18 0.02; O(l) -1.23 -2.97 1.03; O(l) -1.38 2.96 1.01; O(l) 3.22 -0.35 1.02"}, "run_times": ["a search for a fragment's layers with the learned potential PET-MAD (89 atoms): 1,288 s on 16 vCPUs (AMD EPYC).", "anneals by molecular dynamics, and relaxations with a learned potential, and not DFT (73 atoms): 126 s on one shared H100.", "relaxations with a learned potential, and not DFT, 2 runs (73 to 79 atoms): 1 s each on one shared H100.", "rev-vdW-DF2 relaxation of a slab in our DFT code, 10 runs (73 to 79 atoms): 36 to 303 s each on 16 vCPUs (AMD EPYC, Intel Xeon).", "rev-vdW-DF2 single point on a slab in our DFT code, with a search for lower electronic states, 5 runs (73 to 79 atoms): 22 to 714 s each on 16 vCPUs (AMD EPYC, Intel Xeon).", "a search for a fragment's poses with the learned potential PET-MAD (70 atoms): 112 s on 16 vCPUs (AMD EPYC).", "a search for a fragment's poses among spectators with the learned potential PET-MAD (79 atoms): 242 s on 16 vCPUs (Intel Xeon).", "r²SCAN+rVV10 single point on a slab in our DFT code, with a search for lower electronic states, 2 runs (73 to 79 atoms): 98 to 200 s each on 16 vCPUs (AMD EPYC).", "optB88-vdW single point on a slab in our DFT code, with a search for lower electronic states, 2 runs (73 to 79 atoms): 59 to 67 s each on 16 vCPUs (AMD EPYC).", "RPBE single point on a slab in our DFT code, with a search for lower electronic states, 2 runs (73 to 79 atoms): 39 to 45 s each on 16 vCPUs (AMD EPYC).", "rev-vdW-DF2 force constants of an adsorbate by finite differences in our DFT code (79 atoms): 1,457 s on 16 vCPUs (AMD EPYC)."]}